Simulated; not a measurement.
{"series": "Ions by the loss of X from P(SMe)X2, in the gas", "what_changes": "the ligand X", "about": "These values are gathered from the members' own records, and the series may have further members that aren't given here. A pair of members is compared in the methods that have both. The methods disagree on it if two put it in opposite orders, each by more than any stated margin, and it's otherwise too close to tell if one is within that margin. Signs are counted likewise. A percentage is null where the mean size is within the margin. Agreement between methods doesn't show that they're right.", "quantities": [{"quantity": "the threshold at 0 K of dissociative attachment, with the electron on what is lost, in eV", "methods_and_checks": ["A threshold is the least energy that an electron has to bring for the parts at rest, with no barrier or resonance calculated, and a negative one means that the step gives out energy. Single points in PySCF, in a triple-zeta basis with diffuse functions (quadruple zeta for CCSD(T)), on ωB97X-D3(BJ) structures, with a shared spin–orbit shift and, unless the value is vertical, zero-point energy. A member may never have been made. Each ion has the lowest form that any start reached. Other isomers weren't searched for, and may lie lower. Thresholds of attachment aren't checked against measurements."], "members": [{"member": "e⁻ + PH2(SMe) → PH(SMe) + H⁻ (X = H)", "ωB97M-V": 2.39, "PBE0-D3(BJ)": 2.41, "r²SCAN-D4": 2.29, "B2GP-PLYP-D3(BJ)": 2.53, "CCSD(T)": 2.41}, {"member": "e⁻ + PMe2(SMe) → PMe(SMe) + CH3⁻ (X = Me)", "ωB97M-V": 2.88, "PBE0-D3(BJ)": 2.87, "r²SCAN-D4": 2.72, "B2GP-PLYP-D3(BJ)": 2.84, "CCSD(T)": 2.83}, {"member": "e⁻ + PCl2(SMe) → PCl(SMe) + Cl⁻ (X = Cl)", "ωB97M-V": -0.22, "PBE0-D3(BJ)": -0.23, "r²SCAN-D4": -0.31, "B2GP-PLYP-D3(BJ)": -0.28, "CCSD(T)": -0.26}], "agreement": {"margin": 0.05, "all methods": {"on_each_member's_sign": {"agree": 3, "disagree": 0}, "on_each_pair's_order": {"agree": 3, "disagree": 0}}, "PBE0-D3(BJ) against ωB97M-V": {"on_each_member's_sign": {"agree": 3, "disagree": 0}, "on_each_pair's_order": {"agree": 3, "disagree": 0}, "mean_difference": 0.0, "mean_absolute_difference_as_percent_of_the_mean_size": 0.7, "mean_absolute_difference_in_changes_between_members_as_percent_of_their_mean_size": 1.0}, "r²SCAN-D4 against ωB97M-V": {"on_each_member's_sign": {"agree": 3, "disagree": 0}, "on_each_pair's_order": {"agree": 3, "disagree": 0}, "mean_difference": -0.117, "mean_absolute_difference_as_percent_of_the_mean_size": 6.4, "mean_absolute_difference_in_changes_between_members_as_percent_of_their_mean_size": 2.3}, "B2GP-PLYP-D3(BJ) against ωB97M-V": {"on_each_member's_sign": {"agree": 3, "disagree": 0}, "on_each_pair's_order": {"agree": 3, "disagree": 0}, "mean_difference": 0.0133, "mean_absolute_difference_as_percent_of_the_mean_size": 4.4, "mean_absolute_difference_in_changes_between_members_as_percent_of_their_mean_size": 6.5}, "CCSD(T) against ωB97M-V": {"on_each_member's_sign": {"agree": 3, "disagree": 0}, "on_each_pair's_order": {"agree": 3, "disagree": 0}, "mean_difference": -0.0233, "mean_absolute_difference_as_percent_of_the_mean_size": 2.0, "mean_absolute_difference_in_changes_between_members_as_percent_of_their_mean_size": 2.3}}}, {"quantity": "the threshold at 0 K of dissociative ionisation, in eV", "methods_and_checks": ["A threshold is the least energy that an electron has to bring for the parts at rest, with no barrier or resonance calculated, and a negative one means that the step gives out energy. Single points in PySCF, in a triple-zeta basis with diffuse functions (quadruple zeta for CCSD(T)), on ωB97X-D3(BJ) structures, with a shared spin–orbit shift and, unless the value is vertical, zero-point energy. A member may never have been made. Each ion has the lowest form that any start reached. Other isomers weren't searched for, and may lie lower. The check that follows covers only the members that are marked as within it. On 16 measured thresholds of dissociative ionisation (of halomethanes, three hydrides and three carbonyls), ωB97M-V is off by a mean of 0.25 eV (2.1%), which passes the limit of 3% that was set beforehand, as do its trends."], "members": [{"member": "e⁻ + PH2(SMe) → PH(SMe)⁺ + H + 2 e⁻ (X = H)", "ωB97M-V": 10.71, "PBE0-D3(BJ)": 10.72, "r²SCAN-D4": 10.72, "B2GP-PLYP-D3(BJ)": 10.64, "CCSD(T)": 10.74}, {"member": "e⁻ + PMe2(SMe) → PMe(SMe)⁺ + CH3 + 2 e⁻ (X = Me)", "ωB97M-V": 9.95, "PBE0-D3(BJ)": 9.96, "r²SCAN-D4": 9.76, "B2GP-PLYP-D3(BJ)": 9.88, "CCSD(T)": 9.99}, {"member": "e⁻ + PCl2(SMe) → PCl(SMe)⁺ + Cl + 2 e⁻ (X = Cl)", "ωB97M-V": 10.79, "PBE0-D3(BJ)": 10.84, "r²SCAN-D4": 10.79, "B2GP-PLYP-D3(BJ)": 10.7, "CCSD(T)": 10.75}], "agreement": {"margin": 0.05, "all methods": {"on_each_member's_sign": {"agree": 3, "disagree": 0}, "on_each_pair's_order": {"agree": 2, "disagree": 0, "too_close_to_tell": 1}}, "PBE0-D3(BJ) against ωB97M-V": {"on_each_member's_sign": {"agree": 3, "disagree": 0}, "on_each_pair's_order": {"agree": 3, "disagree": 0}, "mean_difference": 0.0233, "mean_absolute_difference_as_percent_of_the_mean_size": 0.2, "mean_absolute_difference_in_changes_between_members_as_percent_of_their_mean_size": 4.8}, "r²SCAN-D4 against ωB97M-V": {"on_each_member's_sign": {"agree": 3, "disagree": 0}, "on_each_pair's_order": {"agree": 3, "disagree": 0}, "mean_difference": -0.06, "mean_absolute_difference_as_percent_of_the_mean_size": 0.6, "mean_absolute_difference_in_changes_between_members_as_percent_of_their_mean_size": 23.8}, "B2GP-PLYP-D3(BJ) against ωB97M-V": {"on_each_member's_sign": {"agree": 3, "disagree": 0}, "on_each_pair's_order": {"agree": 3, "disagree": 0}, "mean_difference": -0.0767, "mean_absolute_difference_as_percent_of_the_mean_size": 0.7, "mean_absolute_difference_in_changes_between_members_as_percent_of_their_mean_size": 2.4}, "CCSD(T) against ωB97M-V": {"on_each_member's_sign": {"agree": 3, "disagree": 0}, "on_each_pair's_order": {"agree": 2, "disagree": 0, "too_close_to_tell": 1}, "mean_difference": 0.01, "mean_absolute_difference_as_percent_of_the_mean_size": 0.3, "mean_absolute_difference_in_changes_between_members_as_percent_of_their_mean_size": 9.5}}}, {"quantity": "the threshold at 0 K of dissociative attachment, with the electron on what remains, in eV", "methods_and_checks": ["A threshold is the least energy that an electron has to bring for the parts at rest, with no barrier or resonance calculated, and a negative one means that the step gives out energy. Single points in PySCF, in a triple-zeta basis with diffuse functions (quadruple zeta for CCSD(T)), on ωB97X-D3(BJ) structures, with a shared spin–orbit shift and, unless the value is vertical, zero-point energy. A member may never have been made. Each ion has the lowest form that any start reached. Other isomers weren't searched for, and may lie lower. Thresholds of attachment aren't checked against measurements."], "members": [{"member": "e⁻ + PH2(SMe) → PH(SMe)⁻ + H (X = H)", "ωB97M-V": 1.85, "PBE0-D3(BJ)": 1.79, "r²SCAN-D4": 1.79, "B2GP-PLYP-D3(BJ)": 1.82, "CCSD(T)": 1.81}, {"member": "e⁻ + PMe2(SMe) → PMe(SMe)⁻ + CH3 (X = Me)", "ωB97M-V": 1.84, "PBE0-D3(BJ)": 1.82, "r²SCAN-D4": 1.62, "B2GP-PLYP-D3(BJ)": 1.78, "CCSD(T)": 1.75}, {"member": "e⁻ + PCl2(SMe) → PCl(SMe)⁻ + Cl (X = Cl)", "ωB97M-V": 1.58, "PBE0-D3(BJ)": 1.6, "r²SCAN-D4": 1.59, "B2GP-PLYP-D3(BJ)": 1.51, "CCSD(T)": 1.45}], "agreement": {"margin": 0.05, "all methods": {"on_each_member's_sign": {"agree": 3, "disagree": 0}, "on_each_pair's_order": {"agree": 1, "disagree": 0, "too_close_to_tell": 2}}, "PBE0-D3(BJ) against ωB97M-V": {"on_each_member's_sign": {"agree": 3, "disagree": 0}, "on_each_pair's_order": {"agree": 2, "disagree": 0, "too_close_to_tell": 1}, "mean_difference": -0.02, "mean_absolute_difference_as_percent_of_the_mean_size": 1.9, "mean_absolute_difference_in_changes_between_members_as_percent_of_their_mean_size": 29.6}, "r²SCAN-D4 against ωB97M-V": {"on_each_member's_sign": {"agree": 3, "disagree": 0}, "on_each_pair's_order": {"agree": 1, "disagree": 0, "too_close_to_tell": 2}, "mean_difference": -0.09, "mean_absolute_difference_as_percent_of_the_mean_size": 5.5, "mean_absolute_difference_in_changes_between_members_as_percent_of_their_mean_size": 85.2}, "B2GP-PLYP-D3(BJ) against ωB97M-V": {"on_each_member's_sign": {"agree": 3, "disagree": 0}, "on_each_pair's_order": {"agree": 2, "disagree": 0, "too_close_to_tell": 1}, "mean_difference": -0.0533, "mean_absolute_difference_as_percent_of_the_mean_size": 3.0, "mean_absolute_difference_in_changes_between_members_as_percent_of_their_mean_size": 14.8}, "CCSD(T) against ωB97M-V": {"on_each_member's_sign": {"agree": 3, "disagree": 0}, "on_each_pair's_order": {"agree": 2, "disagree": 0, "too_close_to_tell": 1}, "mean_difference": -0.0867, "mean_absolute_difference_as_percent_of_the_mean_size": 4.9, "mean_absolute_difference_in_changes_between_members_as_percent_of_their_mean_size": 33.3}}}]}